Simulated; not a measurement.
{"formula": "Cu3AsSe2S2", "space_group": "C2", "property": "Seebeck coefficient against doping and temperature", "of": {"carriers": "holes"}, "method": {"name": "Boltzmann equation at a constant relaxation time, on HSE06's bands with spin–orbit coupling, as our own script fitted them to its levels and r²SCAN's", "program": "The DFT code and BoltzTraP2 26.3.1", "known_error": "In our tests on five undoped semimetals at 300 K, it had the wrong sign in two, and missed the measured coefficients by 8 to 79 μV/K, while it gave another, Fe₂VAl, a false gap of about 1 eV. In later tests with the DFT code on ScAs and WSi₂, whose bands overlap by over 1 eV, it had the right signs, and missed their small coefficients by up to 7 μV/K. Our only test on a doped crystal whose bands overlap by over 0.1 eV in r²SCAN was Cu₃SbSe₄, which is really a semiconductor, and there it missed measured coefficients by up to 370 μV/K."}, "notes": ["BoltzTraP2 interpolated the bands from 581 k-points that symmetry leaves distinct, and misses further points near the edges by about 3 meV.", "Each mass is that of one parabolic band with as many holes and the same conductivity or Seebeck coefficient. Those are of the holes alone, and count the undoped crystal's own among them.", "The values without an axis are for grains of all orientations side by side. In so low a symmetry the axes are the conductivity's principal ones, which are found anew at each doping and temperature.", "While one sign of carrier conducts, the coefficient depends on how the relaxation time changes with energy, and not on its length. The second set of values has scattering in proportion to the density of states, which in doped crystals missed measurements by more, nearly always falling short, and sometimes had the wrong sign.", "Doping only moves the Fermi level in the static crystal's bands, which is crude at 10²¹ per cm³. Phonon drag and polarons are left out, and whether the crystal can be so doped or so heated isn't calculated.", "The remaining notes are on the crystal's structure and ground state.", "r²SCAN puts Cu's and Ag's filled d levels too high, so such a compound's gap is typically 0.6 to 1.1 eV too narrow, and can close."], "caution": "Some of these results are doubtful; see the notes after them.", "structure": {"cell": {"a": 12.012, "b": 5.402, "c": 5.421, "beta": 116.32}, "sites": [["Cu", "2a", 0, 0, 0], ["Cu", "4c", 0.2502, 0.4807, 0.2779], ["As", "2b", 0, 0.4658, 0.5], ["Se", "4c", 0.1302, 0.7299, 0.8806], ["S", "4c", 0.1252, 0.2283, 0.3742]], "relaxed_in": "r²SCAN", "starting_structure": "a calculated one from the Open Quantum Materials Database"}, "values": {"net_doping_per_cm3": [1e+18, 1e+19, 1e+20, 1e+21], "seebeck_coefficient_microvolt_per_K": {"300 K": [440, 293, 150, 45], "600 K": [33, 256, 237, 88], "900 K": [36, 91, 256, 126]}, "seebeck_coefficient_with_scattering_by_density_of_states_microvolt_per_K": {"300 K": [243, 108, 68, 20], "600 K": [-74, 85, 130, 40], "900 K": [-74, -46, 121, 60]}, "seebeck_coefficient_by_axis_microvolt_per_K": {"best conducting": {"300 K": [445, 282, 139, 41], "600 K": [73, 287, 224, 81], "900 K": [6, 99, 254, 118]}, "second": {"300 K": [445, 300, 154, 46], "600 K": [6, 243, 240, 89], "900 K": [23, 63, 252, 126]}, "third": {"300 K": [421, 309, 168, 50], "600 K": [16, 224, 256, 96], "900 K": [90, 115, 263, 136]}}, "conductivity_over_relaxation_time_1e18_per_ohm_m_s": {"300 K": [0.057, 0.52, 5.0, 50], "600 K": [0.56, 0.74, 5.1, 48], "900 K": [2.3, 2.4, 5.3, 44]}, "conductivity_over_relaxation_time_by_axis_1e18_per_ohm_m_s": {"best conducting": {"300 K": [0.081, 0.75, 6.7, 55], "600 K": [0.61, 0.89, 6.3, 52], "900 K": [2.5, 2.5, 6.2, 48]}, "second": {"300 K": [0.053, 0.49, 4.9, 51], "600 K": [0.58, 0.74, 5.0, 48], "900 K": [2.5, 2.5, 5.4, 45]}, "third": {"300 K": [0.037, 0.32, 3.5, 45], "600 K": [0.49, 0.59, 3.9, 43], "900 K": [2.0, 2.1, 4.5, 40]}}, "undoped_seebeck_coefficient_microvolt_per_K": {"300 K": -68, "600 K": -2, "900 K": 30}, "undoped_seebeck_coefficient_with_scattering_by_density_of_states_microvolt_per_K": {"300 K": 45, "600 K": -95, "900 K": -77}, "undoped_seebeck_coefficient_by_axis_microvolt_per_K": {"best conducting": {"300 K": 47, "600 K": 24, "900 K": 0}, "second": {"300 K": -107, "600 K": -29, "900 K": 14}, "third": {"300 K": -170, "600 K": -1, "900 K": 87}}, "undoped_conductivity_over_relaxation_time_1e18_per_ohm_m_s": {"300 K": 0.019, "600 K": 0.56, "900 K": 2.3}, "undoped_conductivity_over_relaxation_time_by_axis_1e18_per_ohm_m_s": {"best conducting": {"300 K": 0.021, "600 K": 0.61, "900 K": 2.5}, "second": {"300 K": 0.019, "600 K": 0.59, "900 K": 2.5}, "third": {"300 K": 0.017, "600 K": 0.5, "900 K": 2.0}}, "undoped_carriers_of_each_sign_per_cm3": {"300 K": 1.5e+17, "600 K": 4.9e+18, "900 K": 2.3e+19}, "fermi_level_below_the_valence_band_top_eV": {"300 K": [-0.05, 0.01, 0.1, 0.3], "600 K": [-0.11, -0.06, 0.06, 0.28], "900 K": [-0.12, -0.11, 0.0, 0.26]}, "conductivity_mass_in_electron_masses": {"300 K": [0.52, 0.54, 0.56, 0.56], "600 K": [0.55, 0.55, 0.56, 0.59], "900 K": [0.58, 0.58, 0.58, 0.63]}, "seebeck_mass_in_electron_masses": {"300 K": [0.87, 0.97, 1.3, 1.5], "600 K": [1.3, 1.4, 1.4, 1.6], "900 K": [1.5, 1.5, 1.5, 1.6]}, "highest_power_factor_over_relaxation_time_1e10_W_per_m_K2_s": {"300 K": 15, "600 K": 41, "900 K": 71}, "doping_at_that_power_factor_per_cm3": {"300 K": 3e+20, "600 K": 5e+20, "900 K": 8e+20}, "seebeck_coefficient_at_that_power_factor_microvolt_per_K": {"300 K": 93, "600 K": 130, "900 K": 138}, "with_a_coefficient_of_at_least_100_microvolt_per_K": {"highest_power_factor_over_relaxation_time_1e10_W_per_m_K2_s": {"300 K": 14}, "doping_at_that_power_factor_per_cm3": {"300 K": 3e+20}, "seebeck_coefficient_at_that_power_factor_microvolt_per_K": {"300 K": 102}}, "gap_of_these_bands_eV": 0.21}, "ground_state": {"method": "r²SCAN", "program": "dft", "energy_above_hull_meV_per_atom": 24, "magnetic_order": "none"}, "notes_on_the_results": {"notes": ["The bands are r²SCAN's, corrected by a fit to HSE06's own levels at 64 k-points. Near the edges the fit misses a point that is left out of it by about 26 meV, on average.", "The bands have a gap of 0.21 eV, against an overlap of 0.34 eV in r²SCAN with spin–orbit coupling. HSE06 was made self-consistent on a thin k-mesh, which can widen a narrow gap by about 0.05 eV.", "Within 0.3 eV of their top, the valence bands have maxima at a point near k = (0.05, 0, −0.03) (2 valleys, in one spin–orbit branch) and at Γ (one valley, 0.17 eV lower). Here k is in the reciprocal axes of the conventional cell. Near the valence band's top the fit misses one of HSE06's own levels by 54 meV, so a valley there may be only the fit's, and the holes' masses and coefficients may be well off. Valleys with a barrier of under 15 meV between them count as one. Where the coupling parts the spins, a valley that is named for a point may lie beside it.", "If the real crystal has a gap, even HSE06 may leave it too narrow or closed, since the structure was relaxed without one, which can move the bonds that set it.", "The undoped crystal's own electrons and holes change the coefficient by 10 μV/K or more up to 10¹⁸ per cm³ at 300 K, up to 10¹⁹ at 600 K and up to 10²⁰ at 900 K, and the second set's often at heavier doping and lower temperature too. Those values hang on the gap, and on giving electrons and holes the same relaxation time.", "The undoped values hang on the gap, and the coefficient above all on the assumption that electrons and holes have the same relaxation time. At 300 and 900 K the two sets disagree even in its sign, so the bands alone don't settle it.", "The highest power factor is sought among the dopings of 10¹⁷ to 10²¹ per cm³ that give the coefficient the carriers' own sign, and leave the Fermi level within 0.5 eV of the gap. At 300 K its coefficient is under 100 μV/K in size, so the carriers' own conduction of heat would leave a poor thermoelectric."]}, "run_times": {"this_property": ["r²SCAN+SOC single point with band energies, 11 runs (8 atoms, 320 k-points): from 50 s (bands at 26 k-points) to 2.7 min (bands at 71 k-points) on 16 vCPUs (Intel Xeon), summing to 15 min.", "Gaussian-process model of a hybrid's correction to the bands, 5 runs: 3 to 4 s each on 4 vCPUs (AMD EPYC), summing to 16 s.", "HSE06+SOC single point with band energies, 4 runs (8 atoms, 3×3×3 k-mesh, light settings): from 2.3 min to 5.2 min (both of those: bands at 12 k-points) on 16 vCPUs (Intel Xeon), summing to 13 min.", "BoltzTraP2, band interpolation and Boltzmann transport (8 atoms, 10 bands, 581 irreducible k-points): 28 s on 4 vCPUs (AMD EPYC).", "BoltzTraP2, band interpolation and search for valleys (8 atoms, 10 bands, 581 irreducible k-points): 27 s on 4 vCPUs (AMD EPYC).", "Together these used 7.5 vCPU-hours."]}}